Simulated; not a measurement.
{"film": "amorphous InGaZnO₄ (cooled at 3 K/ps)", "defect": "one added H", "method": "Plane-wave PAW DFT in VASP 6.6.1, with the potentials In_d, Ga_d_GW, Zn, O and H, at 450 eV, in a periodic amorphous cell of about 72 metal atoms, made self-consistent at the one k-point (¼, ¼, ¼). Each run begins with a rough one in PBEsol, which in a charged cell gives a BRMIX warning, as it starts from neutral atoms. Every run is a single point at a structure that r²SCAN relaxed in our DFT code, in a cell that a learned potential had quenched. A defect's structure is a minimum from a search about one site. It needn't be the lowest there, nor its charge the stable one. The cell has one defect for about 100 O, and a uniform background cancels any charge. Its O are matched to the perfect film's by the least movement, which also names any vacant site, and a distance from the defect is from the nearest of that site and its H. r²SCAN and LAK are meta-GGAs, and HSE06 is a screened hybrid. A shift is a core electron's binding energy, as XPS sees it, less its element's mean in the perfect cell. An initial-state shift has no hole, and is that of the depth of r²SCAN's 1s level, for the metals too. A shift with the hole comes from the cost in total energy of taking an electron from one atom's O 1s, In 3d, Ga 2p or Zn 2p shell and out of the cell, while the valence electrons relax, without spin, and the atoms and the other core electrons are held. That cost less the 1s level's depth is set against its mean over eight O, or two atoms of that metal, drawn at random from the perfect cell, and the difference is added to the initial-state shift. A defect's cell is aligned with the perfect one on the levels of the half of the atoms that lie furthest from the defect. The atoms described are any hydroxyl's O, the nearest metal to any H on metal and, where electrons are trapped, the nearby metal or pair of metals whose spheres gain most s electrons in r²SCAN. Beside an H, those must also match the metals that hold the electrons in our DFT code. If that leaves no O or no metal, the most changed one is added, which is that within 4 Å whose 1s level the defect moves most, up or down. In, Ga and Zn count as bonded to O within 2.65, 2.35 and 2.5 Å, and to H within 2.45, 2.2 and 2.25, and H to O within 1.3.", "film's_making": "The film is modelled by 8 cubic, periodic and stoichiometric cells of 168 atoms, with no surface and no hydrogen of their own. A learned potential cooled each from a melt, at 3 K/ps from 1,900 to 700 K, at no pressure. r²SCAN relaxed the cells to zero pressure, though a cube keeps a shear stress of about 1 GPa, and aged them: it put a vacancy (neutral, and +2) or a proton at each O, or a hydride beside each metal atom, relaxed, undid that and relaxed again, and kept any form that was over 0.04 eV lower with no O–O or metal–metal bond. A wider search can still find lower ones. A sputtered or ALD film isn't made so, and its structure may differ.", "known_errors": "An initial-state shift can have the wrong sign beside a defect: in our first 450 or so defects, r²SCAN's hole added 0.4 to 1.0 eV at a hydroxyl, and took 0.3 to 1.0 eV from a metal with trapped electrons, 0.2 ± 0.1 from a hydride's metal and 0.1 ± 0.2 from an O beside a vacancy. Beside a charged defect that was alone, with no free carriers, the shifts would be roughly 0.2 eV higher for each positive charge and lower for each negative one, which can be 100% of them, and that isn't added. The few drawn atoms leave the zero of the shifts with a hole unsure by about 0.04 eV, or 8% of a shift of 0.5 eV. In five defects' cells, a cutoff of 600 eV or four k-points moved r²SCAN's shifts by at most 0.01 eV, or 2% of their mean size. Between gases, such shifts were within about 5% of those of PySCF with all electrons, though each metal had only two or three gases. No larger cell was tried, and no second code has repeated a film.", "lab_check": "Against hydroxyls' measured O 1s shifts in eight crystalline hydroxides and oxyhydroxides, r²SCAN's were 14% (0.16 eV) off on average, mostly too small, which passes our bar of 25%. LAK's and HSE06's were 12% off. In amorphous InGaZnO₄, ZnGa₂O₄ and ZnAl₂O₄, seven separations of O 1s from a metal's line, less the same in that metal's own oxide, were 92% (0.23 eV) off in r²SCAN, which misses that bar, though the sources themselves scatter by 0.1 to 0.3 eV. The shifts of metal–metal bonds in GaSe and InSe had the right sign and were 33% too small, but are too few for a test. No shift at a vacancy or a hydride was checked.", "series": "XPS shifts: added H atoms in amorphous InGaZnO₄ (cooled at 3 K/ps)", "cell": {"name": "cell 6, site 120", "atoms_with_no_defect": "In24 Ga24 Zn24 O96", "side_Å": 12.9, "film's_density_g/cm³": 5.88}, "charge": "+1", "hydrogen_is": "a hydroxyl", "atoms_within_4_Å_of_the_defect_or_described_below,_by_their_numbers_in_this_cell,_xyz_in_Å": "H 168: 0.00 0.00 0.00; O 120: -0.76 -0.12 0.61; O 142: 1.42 0.77 -0.92; O 151: 1.32 -2.07 0.04; In 15: 1.32 2.04 0.91; In 5: -0.56 -2.30 1.12; In 3: -2.57 -0.08 -0.53; Zn 68: 0.51 0.24 -2.68; O 87: 0.08 -1.62 -2.47; Zn 62: 2.83 -0.78 -0.51; O 82: -2.13 -2.21 -0.44; O 123: 1.25 0.87 2.73; O 139: -1.12 1.26 -2.85; O 116: -2.62 1.97 -0.68; O 145: 3.19 0.17 1.14; O 109: 0.03 3.33 -0.72; Ga 43: -0.32 0.37 3.41; O 75: -0.58 -1.43 3.09; Ga 26: 1.06 -3.10 -1.47; O 74: -0.47 3.05 1.97; Ga 44: -1.40 2.87 -1.93; Ga 37: 2.80 1.70 -1.81; Ga 32: -1.71 -2.40 -2.38", "atoms": [{"line": "O 1s of atom 120", "is": "a hydroxyl's O", "neighbours_(and_how_many_O_each_metal_has)": "In at 2.14 Å (5 O), In at 2.25 Å (5 O); H at 0.979 Å", "from_the_defect_Å": 0.98, "in_the_perfect_film": "Ga at 1.93 Å (4 O), In at 2.11 Å (5 O), In at 2.20 Å (5 O)", "moved_from_there_Å": 0.53, "initial-state_shift_in_r²SCAN_eV": 0.41, "of_which_the_change_from_the_perfect_film_eV": 0.81, "shift_with_the_hole_eV": {"r²SCAN": 0.96, "LAK": 1.12, "HSE06": 0.99}}, {"line": "Ga 2p of atom 43", "is": "the most changed metal within 4 Å", "neighbours": "O at 1.78, 1.83, 1.85 and 1.95 Å; nearest metal Ga at 3.00 Å", "from_the_defect_Å": 3.45, "in_the_perfect_film": "O at 1.81, 1.84, 1.87 and 1.93 Å; nearest metal Zn at 2.95 Å", "moved_from_there_Å": 0.51, "initial-state_shift_in_r²SCAN_eV": 0.17, "of_which_the_change_from_the_perfect_film_eV": 0.43, "shift_with_the_hole_eV": {"r²SCAN": 0.17, "LAK": 0.16, "HSE06": 0.17}}], "other_atoms_within_4_Å": {"columns": "the atom (and its neighbours), its distance from the defect in Å, its initial-state shift in r²SCAN, and the change in that from the perfect film, in eV", "rows": ["O 142 (InGaZn2) 1.86 -0.01 0.13", "O 151 (InGaZn2) 2.45 -0.09 0.02", "In 15 (6 O, was 7 O) 2.60 0.50 0.02", "In 5 (5 O) 2.62 0.35 0.15", "In 3 (5 O) 2.62 0.45 0.02", "Zn 68 (4 O) 2.74 -0.10 0.12", "O 87 (InGa2Zn) 2.96 -0.13 0.04", "Zn 62 (5 O) 2.98 -0.10 0.03", "O 82 (In3Ga) 3.10 0.47 -0.01", "O 123 (In2Ga) 3.13 0.01 0.24", "O 139 (Ga2Zn) 3.31 -0.02 0.09", "O 116 (InGa2) 3.35 0.22 -0.06", "O 145 (In2Zn, was In3Zn) 3.40 -0.70 -0.09", "O 109 (In2GaZn) 3.40 -0.06 0.08", "O 75 (InGa2) 3.45 0.36 0.30", "Ga 26 (5 O) 3.59 -0.12 0.04", "O 74 (InGaZn2) 3.66 -0.06 0.06", "Ga 44 (5 O) 3.73 -0.19 0.05", "Ga 37 (5 O) 3.74 -0.18 0.08", "Ga 32 (6 O) 3.79 0.15 0.10"]}, "initial-state_shifts_in_r²SCAN_of_the_cell's_95_O_other_than_a_hydroxyl's": {"mean_change_from_the_perfect_film_of_the_11_within_4_Å_eV": 0.07, "greatest_eV": {"here": 0.9, "at_the_same_sites_in_the_perfect_film": 0.91}, "number_over_+0.8_eV": {"here": 3, "at_the_same_sites_in_the_perfect_film": 2}}, "rough_addition_to_the_shifts_beside_the_defect_if_it_were_alone,_with_no_background_or_free_carriers,_as_a_point_charge_in_the_film's_calculated_static_permittivity_eV": 0.2, "mean_seconds_for_one_hole_on_16_vCPUs,_with_the_last_two_starting_from_r²SCAN's_orbitals": {"the start in PBEsol": 264, "r²SCAN": 433, "LAK": 450, "HSE06": 2611}, "run_times": ["r²SCAN ground state, with core levels and field gradients, in VASP, 2 runs (168 to 169 atoms): 781 to 799 s each on 16 vCPUs (AMD EPYC).", "single points with a core hole in r²SCAN, then LAK, then HSE06, in VASP, 2 runs (169 atoms): 3,432 to 4,085 s each on 16 vCPUs (AMD EPYC).", "LAK ground state, with core levels and field gradients, in VASP (169 atoms): 1,186 s on 16 vCPUs (AMD EPYC).", "HSE06 ground state, with core levels and field gradients, in VASP (169 atoms): 3,216 s on 16 vCPUs (Intel Xeon)."]}